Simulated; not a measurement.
{"formula": "Rb2TbGaSi4O12", "space_group": "C2/c", "property": "effective masses", "method": {"name": "r²SCAN without spin–orbit coupling or phonons, as the bare bands' conductivity masses, averaged over each edge's carriers at 300 K", "program": "Our DFT code and BoltzTraP2 26.3.1"}, "notes": ["A carrier's mass is the harmonic mean over directions.", "The distance to the next band is the least at one k-point, among the states within 0.1 eV of the edge.", "A density-of-states mass gives the effective density of states at 300 K, and can lie under the conductivity mass where a band isn't parabolic.", "Real 4f levels, which are left out, can lie within the gap, and then take the place of a band edge.", "Values are capped at 50 mₑ. A heavier mass is only rough, and the interpolation's noise can make it far too light.", "The remaining notes are on the crystal's structure and ground state.", "Tb is calculated as trivalent, with its 4f electrons held in the core, so their moment and levels are left out. Its PAW file is pslibrary's, regenerated with an added f projector that was set by agreement with VASP.", "Tb's filled 4f level can really lie above the anions' bands, and narrow the gap greatly.", "The gap in r²SCAN is usually too narrow, unless a real 4f level lies inside it."], "caution": "Some of these results are doubtful; see the notes after them.", "values": {"electron_mass_mₑ": 0.54, "electron_masses_by_direction_mₑ": {"at 15° from c": 0.5, "along b": 0.55, "at 15° from the normal to the bc plane": 0.57}, "electron_density_of_states_mass_mₑ": 0.53, "effective_density_of_conduction_states_at_300_K_per_cm3": 9.7e+18, "conduction_bottom_at": "Γ", "distance_to_the_next_conduction_band_eV": 0.71, "hole_mass_mₑ": 14, "hole_masses_by_direction_mₑ": {"along b": 5.5, "along c": 34, "normal to the bc plane": "over 50"}, "hole_density_of_states_mass_mₑ": 10, "effective_density_of_valence_states_at_300_K_per_cm3": 8.1e+20, "valence_top_at": "Γ", "distance_to_the_next_valence_band_eV": 0.0}, "structure": {"cell": {"a": 26.925, "b": 7.282, "c": 14.902, "beta": 123.23}, "sites": [["Rb", "8f", 0.0351, 0.2348, 0.4538], ["Rb", "8f", 0.1913, 0.0056, 0.9659], ["Tb", "8f", 0.231, 0.2184, 0.7505], ["Ga", "8f", 0.0698, 0.2006, 0.7255], ["Si", "8f", 0.0622, 0.2722, 0.9216], ["Si", "8f", 0.1198, 0.1411, 0.1605], ["Si", "8f", 0.163, 0.4755, 0.2967], ["Si", "8f", 0.168, 0.4704, 0.5091], ["O", "8f", 0.0055, 0.3281, 0.6207], ["O", "8f", 0.0669, 0.138, 0.8405], ["O", "8f", 0.0728, 0.0089, 0.1637], ["O", "8f", 0.0927, 0.1564, 0.0324], ["O", "8f", 0.0976, 0.5368, 0.4406], ["O", "8f", 0.1129, 0.3434, 0.2018], ["O", "8f", 0.1417, 0.3107, 0.7727], ["O", "8f", 0.1727, 0.2929, 0.5765], ["O", "8f", 0.1776, 0.4036, 0.4124], ["O", "8f", 0.1879, 0.0766, 0.2267], ["O", "8f", 0.2122, 0.3634, 0.075], ["O", "8f", 0.2228, 0.4795, 0.2973]], "relaxed_in": "r²SCAN", "starting_structure": "a measured one from the Crystallography Open Database"}, "ground_state": {"method": "r²SCAN", "program": "our DFT code", "energy_above_hull_meV_per_atom": 0, "magnetic_order_without_4f_moments": "none"}, "notes_on_the_results": {"notes": ["Holes, whose edge lies at Γ: 5.49 mₑ along b, 34.0 along c and over 1900 normal to the bc plane, with a harmonic mean of 14.1. Their density-of-states mass, with all bands and valleys, is 10.2 mₑ. At the edge's own wavevector, the next band lies 0.03 eV lower. Among the states within 0.1 eV of the edge, that vertical distance falls to zero."], "on_the_method": {"known_error": "We have no test on bands as narrow as its holes', whose masses depend strongly on the functional, and whose real carriers often hop as small polarons."}}, "run_times": {"this_property": ["Our DFT code, r²SCAN single point with band energies, 6 runs (80 atoms, 12 k-points): from 33 s (bands at 10 k-points) to 5.3 min (bands at 320 k-points) on 16 vCPUs, summing to 16 min.", "BoltzTraP2, band interpolation and Boltzmann transport (80 atoms, 13 bands, 372 irreducible k-points): 11 s on 4 vCPUs (AMD EPYC).", "Together these used 4.3 vCPU-hours."]}}